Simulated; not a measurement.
{"formula": "Cu2FeGeTe4", "space_group": "I-42m", "property": "a calculation that gave no result", "of": {"calculation": "a fit to the energies of spin orders", "settings": {"transition": "Néel"}}, "method": {"name": "a fit to the energies of spin orders, for the crystal as relaxed in r²SCAN+rVV10", "program": "The DFT code for the ground state"}, "notes": ["The remaining notes are on the crystal's structure and ground state.", "r²SCAN+rVV10 can choose the wrong magnetic order, or give one to a crystal that really has none."], "caution": "The crystal's structure or ground state is in some doubt; see the notes after the results.", "structure": {"cell": {"a": 6.002, "c": 11.783}, "sites": [["Cu", "4d", 0, 0.5, 0.25], ["Fe", "2a", 0, 0, 0], ["Ge", "2b", 0, 0, 0.5], ["Te", "8i", 0.2468, 0.2468, 0.1311]], "relaxed_in": "r²SCAN+rVV10", "starting_structure": "a calculated one from the Alexandria database"}, "ground_state": {"method": "r²SCAN+rVV10", "program": "dft", "energy_above_hull_meV_per_atom": 39, "magnetic_order": "antiferromagnetic"}, "notes_on_the_results": {"notes": ["The script that sets up and analyses its runs stopped with an error, which tells nothing about the crystal or the program.", "The remaining notes are on the crystal's structure and ground state.", "Calculated moments can open a gap as narrow as this crystal's in one that is really a metal, as r²SCAN's do in TaSe₂, though a real gap may also be wider."]}, "run_times": {"this_calculation": ["r²SCAN+rVV10 single point, 12 runs (spin-polarised): from 15 s (16 atoms, 75 k-points) to 82 s (32 atoms, 24 k-points) on 16 vCPUs, summing to 6.0 min.", "UppASD, classical Heisenberg Monte Carlo temperature scan with the model's ground state, unfinished (2 spins and 4 couplings per cell, supercells of some thousands of spins): 2.8 min on 16 vCPUs (AMD EPYC).", "Together these used 2.4 vCPU-hours."]}}